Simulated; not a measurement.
{"formula": "KLuGeSe3", "space_group": "P2_1/m", "property": "effective masses", "method": {"name": "r²SCAN+rVV10 without spin–orbit coupling or phonons, as the bare bands' conductivity masses, averaged over each edge's carriers at 300 K", "program": "The DFT code and BoltzTraP2 26.3.1", "known_error": "In our tests against HSE06 with spin–orbit coupling, r²SCAN's mean masses were 8% off for the electrons of 12 semiconductors and 13% off for the holes of nine, which were mostly too light."}, "notes": ["A carrier's mass is the harmonic mean over directions.", "The distance to the next band is the least at one k-point, among the states within 0.1 eV of the edge.", "Coordinates of k are in the reciprocal axes of the conventional cell.", "The remaining notes are on the crystal's structure and ground state.", "The gap in r²SCAN+rVV10 is typically 20 to 30% too narrow, by our tests."], "caution": "Some of these results are doubtful; see the notes after them.", "structure": {"cell": {"a": 8.423, "b": 3.954, "c": 10.712, "beta": 108.95}, "sites": [["K", "2e", 0.2297, 0.25, 0.2766], ["Lu", "2e", 0.6341, 0.25, 0.1564], ["Ge", "2e", 0.1277, 0.25, 0.5558], ["Se", "2e", 0.1125, 0.25, 0.7801], ["Se", "2e", 0.6091, 0.25, 0.8931], ["Se", "2e", 0.6622, 0.25, 0.4271]], "relaxed_in": "r²SCAN+rVV10", "starting_structure": "a calculated one from the Open Quantum Materials Database"}, "values": {"electron_mass_mₑ": 0.4, "electron_masses_by_direction_mₑ": {"along b": 0.15, "at 4° from a": 1.4, "at 4° from the normal to the ab plane": 12}, "electron_density_of_states_mass_mₑ": 1.3, "effective_density_of_conduction_states_at_300_K_per_cm3": 3.8e+19, "conduction_bottom_at": "Γ", "distance_to_the_next_conduction_band_eV": 0.8, "hole_mass_mₑ": 0.85, "hole_masses_by_direction_mₑ": {"along b": 0.4, "at 2° from [101]": 1.1, "at 13° from [10−1]": 12}, "hole_density_of_states_mass_mₑ": 2.3, "effective_density_of_valence_states_at_300_K_per_cm3": 9e+19, "valence_top_at": "near k = (0.5, 0.1, −0.5)", "distance_to_the_next_valence_band_eV": 0.48}, "ground_state": {"method": "r²SCAN+rVV10", "program": "dft", "energy_above_hull_meV_per_atom": 22, "magnetic_order": "none"}, "notes_on_the_results": {"notes": ["With spin–orbit coupling the conduction bottom is at a point near k = (0.05, 0, 0.17), so the electrons' masses may differ from these."]}, "run_times": {"this_property": ["r²SCAN+rVV10 single point with band energies, 6 runs (12 atoms, 30 k-points): from 11 s (bands at 50 k-points) to 57 s (bands at 187 k-points) on 16 vCPUs (Intel Xeon), summing to 4.0 min.", "r²SCAN+rVV10 single point with band energies (12 atoms, 30 k-points, bands at 1 k-point): 14 s on 4 vCPUs (Intel Xeon).", "BoltzTraP2, band interpolation and Boltzmann transport (12 atoms, 2 bands, 709 irreducible k-points): 20 s on 4 vCPUs (AMD EPYC).", "Together these used 65 vCPU-minutes."]}}